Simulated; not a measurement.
{"formula": "U3O8", "space_group": "Cmcm", "property": "refractive index and optical absorption", "method": {"name": "r²SCAN+U by independent particles, moved to HSE06's gap, without excitons, local fields, phonons or spin–orbit coupling", "program": "dft", "known_error": "We have no test on magnets, and in our tests on 54 other crystals with direct gaps over 1.2 eV, it missed the refractive index measured below the gap by 3% on average."}, "notes": ["Spin–orbit coupling, which is left out, splits a partly filled f shell, and may change the gap and this spectrum markedly.", "The onsets share the error of HSE06's gap. We have no test on such magnets, and in our tests on four magnetic dioxides of actinides HSE06 missed the measured gap by 0.3 eV on average.", "The remaining notes are on the crystal's structure and ground state.", "The ground state's moments on uranium are the spins alone, without the orbital moments that spin–orbit coupling brings. The real moments on uranium, and their order, may be quite different, or they may vanish.", "In our tests on UO₂, CeO₂ and CeF₃, the gap in r²SCAN+U was about 1 to 3 eV too narrow (against the measured gaps in Chen and Kaltsoyannis, J. Phys. Chem. C 126, 11426, 2022; Lukens et al., Chemical Science, 2023; and Itoh et al., Journal of Luminescence, 2009).", "With spin–orbit coupling a gap in r²SCAN+U is usually too narrow, so it needn't be nearer the real one than the gap without.", "r²SCAN+U can choose the wrong magnetic order, or give one to a crystal that really has none."], "caution": "The crystal's structure or ground state is in some doubt; see the notes after the results.", "values": {"refractive_index_at_long_wavelengths": 2.17, "electronic_permittivity": 4.73, "refractive_index_at_589_nm": 2.26, "refractive_index_at_589_nm_by_polarisation": {"along a": 2.21, "along b": 2.33, "along c": 2.23}, "birefringence_at_long_wavelengths": 0.122, "birefringence_at_589_nm": 0.124, "abbe_number": 18, "onset_of_direct_absorption_at_1_per_μm_eV": 2.97, "onset_above_band_gap_eV": 0.0, "onset_of_direct_absorption_at_10_per_μm_eV": 4.24, "direct_absorption_at_589_nm_per_μm": 0, "efficiency_of_an_ideal_solar_cell_0.5_μm_thick_by_direct_absorption_percent": 2.6}, "structure": {"cell": {"a": 7.084, "b": 11.513, "c": 8.336}, "sites": [["U", "4c", 0, 0.0113, 0.25], ["U", "4c", 0, 0.3332, 0.25], ["U", "4c", 0, 0.6509, 0.25], ["O", "4a", 0, 0, 0], ["O", "4c", 0, 0.8308, 0.25], ["O", "8f", 0, 0.3486, 0.5216], ["O", "8g", 0.1818, 0.1896, 0.25], ["O", "8g", 0.1826, 0.4779, 0.25]], "relaxed_in": "r²SCAN+U (U = 1 eV on uranium)", "starting_structure": "a measured one from the Crystallography Open Database"}, "ground_state": {"method": "r²SCAN+U", "program": "dft", "energy_above_hull_meV_per_atom": 0, "magnetic_order": "antiferromagnetic"}, "notes_on_the_results": {"notes": ["Every transition is moved up by 1.42 eV, which makes the least direct gap 2.97 eV, as in HSE06. That is also its band gap.", "The transition across r²SCAN+U's least direct gap is forbidden or nearly so: its Kane energy 2|p|²/m is under 0.01 eV. The first transition at that point whose mean Kane energy is 1 eV or more lies 1.39 eV higher.", "Some polarisation reaches 1 per μm at 2.97 eV, and each has done so by 3.68 eV. But they don't all reach it at once until 4.20 eV. By axis, it is first reached at 2.97 eV along a, 2.97 eV along b and 3.67 eV along c.", "Up to 10 eV, the mean ε₂, smoothed, has peaks of 3.9 at 4.5 eV, 4.8 at 5.3 eV and 5.0 at 8.0 eV.", "Sunlight (AM1.5G) offers 2.0 mA/cm² above the band gap of 2.97 eV, of which a film 500 nm thick on a mirror, with no reflection at its front, absorbs 1.1. With only the radiative loss of a perfect absorber with that gap, a film's efficiency would be 2.6%.", "In a magnet one shift for all transitions is crude, and those within an ion's own shell, which colour many such crystals, are missing. With uranium, spin–orbit coupling could lower the edge by anything from almost nothing to about 1.2 eV, depending on which states form it. If p, d or f levels of uranium form a band edge, spin–orbit coupling mixes them, which can brighten a weak or forbidden transition, though not one that parity forbids, and can shrink the spread between polarisations. r²SCAN+U misplaces the f levels of uranium, so the transitions from or to them are unreliable.", "The remaining notes are on the crystal's structure and ground state.", "The ground state's band edges weren't searched for again with spin–orbit coupling, so its gap with that may be too wide."]}, "run_times": {"this_property": ["HSE06 single point with band energies, 2 runs (44 atoms, 12 k-points, bands at 7 k-points, spin-polarised): 11 to 12 min each on 32 vCPUs (AMD EPYC).", "PBEsol+U single point, 2 runs (44 atoms, 4 k-points, spin-polarised): 43 to 44 s each on 4 vCPUs (AMD EPYC).", "PBEsol+U search for the lowest filling of the orbitals (44 atoms, 4 k-points, spin-polarised, light settings): 3.9 min on 16 vCPUs (AMD EPYC).", "r²SCAN+U single point with independent-particle optics, 2 runs (44 atoms, 64 k-points, spin-polarised): 1.7 min (1 k-point for the optics, 208 empty bands) and 99 min (284 empty bands) on 16 vCPUs (AMD EPYC).", "Together these used 40 vCPU-hours."]}}